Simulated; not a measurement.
{"formula": "K3Eu(PO4)2", "space_group": "P2_1/m", "property": "effective masses", "method": {"name": "r²SCAN without spin–orbit coupling or phonons, as the bare bands' conductivity masses, averaged over each edge's carriers at 300 K", "program": "The DFT code and BoltzTraP2 26.3.1", "known_error": "We have no test on magnets or on bands as narrow as its electrons' and holes', whose masses depend strongly on the functional, and whose real carriers often hop as small polarons."}, "notes": ["A carrier's mass is the harmonic mean over directions.", "The distance to the next band is the least at one k-point, among the states within 0.1 eV of the edge.", "A density-of-states mass is that of one band with both spins which would hold as many carriers.", "Spin–orbit coupling on its heavy atoms can change the masses markedly.", "The moments are held in their order, which a real crystal may have lost at 300 K. Another order, even of nearly the same energy, can halve or double a heavy mass.", "Values are capped at 50 mₑ. A heavier mass is only rough, and the interpolation's noise can make it far too light.", "Coordinates of k are in the reciprocal axes of the conventional cell.", "The remaining notes are on the crystal's structure and ground state.", "r²SCAN puts Eu's filled 4f levels too high, which narrows the gap of a compound of divalent Eu or closes it, and its volume can be 5% too small. It also binds trivalent Eu too weakly, by about 0.6 eV for each Eu atom beyond its usual error, in our test against measurement.", "Beside the open 4f shell of trivalent Ce, Eu or Yb, the gap in r²SCAN usually opens at the 4f levels, and was 4 to 8 times too narrow in our tests on five oxides.", "r²SCAN can choose the wrong magnetic order, or give one to a crystal that really has none."], "caution": "Some of these results are doubtful; see the notes after them.", "values": {"electron_mass_mₑ": 18, "electron_masses_by_direction_mₑ": {"along b": 11, "along c": 13, "along a": "over 50"}, "electron_density_of_states_mass_mₑ": 8.3, "effective_density_of_conduction_states_at_300_K_per_cm3": 6e+20, "conduction_bottom_at": "Γ", "distance_to_the_next_conduction_band_of_its_spin_eV": 0.0, "distance_to_the_conduction_bottom_of_the_other_spin_eV": 3.94, "hole_mass_mₑ": 11, "hole_masses_by_direction_mₑ": {"along a": 7.5, "along b": 10, "normal to the ab plane": 19}, "hole_density_of_states_mass_mₑ": 11, "effective_density_of_valence_states_at_300_K_per_cm3": 8.8e+20, "valence_top_at": "near k = (0, 0.44, 0.5)", "distance_to_the_next_valence_band_of_its_spin_eV": 0.0, "distance_to_the_valence_top_of_the_other_spin_eV": 0.07}, "structure": {"cell": {"a": 7.391, "b": 5.668, "c": 9.479, "beta": 90.76}, "sites": [["K", "2e", 0.0071, 0.25, 0.1907], ["K", "2e", 0.3014, 0.25, 0.9177], ["K", "2e", 0.8632, 0.25, 0.5908], ["Eu", "2e", 0.5076, 0.25, 0.2896], ["P", "2e", 0.3095, 0.25, 0.5727], ["P", "2e", 0.7346, 0.25, 0.9115], ["O", "2e", 0.2154, 0.25, 0.4259], ["O", "2e", 0.5143, 0.25, 0.5455], ["O", "2e", 0.6754, 0.25, 0.0676], ["O", "2e", 0.9401, 0.25, 0.8993], ["O", "4f", 0.2553, 0.028, 0.6569], ["O", "4f", 0.3443, 0.5275, 0.162]], "relaxed_in": "r²SCAN", "starting_structure": "a measured one from the Crystallography Open Database"}, "ground_state": {"method": "r²SCAN", "program": "dft", "energy_above_hull_meV_per_atom": 0, "magnetic_order": "ferromagnetic", "kind_of_order_is_decided_in_this_method": false}, "notes_on_the_results": {"notes": ["Electrons, whose edge lies at Γ: 11.3 mₑ along b, 12.7 along c and 790 along a, with a harmonic mean of 17.9. Their density-of-states mass, that of one band with both spins which would hold as many carriers as all their valleys do, is 8.28 mₑ. At the edge's own wavevector, the next band of its spin lies 0.12 eV higher. Among the states within 0.1 eV of the edge, that vertical distance falls to zero. The other spin's edge lies about 3.94 eV higher.", "The gap of these bands, 0.45 eV, is well under HSE06's, 2.83, so their edges may be other states than the real ones, or have other shapes.", "The remaining notes are on the crystal's structure and ground state.", "Learned potentials relaxed some other structures of this formula and put them higher, and DFT didn't calculate them, so one may still be lower.", "Its Eu has a moment of about 6 μB, which marks it as trivalent, or nearly so. The real trivalent ion has no moment in its ground state, since its orbital moment, which is left out here, cancels its spin. r²SCAN also puts its one empty majority-spin 4f level at or just above the Fermi level, which closes any real gap or makes it far too narrow.", "The magnetic order is undecided, since the lowest states are too close to rank with confidence."]}, "run_times": {"this_property": ["r²SCAN single point with band energies, 6 runs (28 atoms, 96 k-points, spin-polarised): from 29 s (bands at 39 k-points) to 79 s (bands at 320 k-points) on 16 vCPUs (AMD EPYC), summing to 5.4 min.", "BoltzTraP2, band interpolation and Boltzmann transport (28 atoms, 17 bands, 359 irreducible k-points): 8 s on 4 vCPUs (AMD EPYC).", "Together these used 87 vCPU-minutes."]}}